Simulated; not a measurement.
{"formula": "Sr4SbAsO", "space_group": "I4mm", "property": "Seebeck coefficient against doping and temperature", "of": {"carriers": "holes"}, "method": {"name": "Boltzmann equation at a constant relaxation time, on r²SCAN's bands with spin–orbit coupling and without rVV10", "program": "The DFT code and BoltzTraP2 26.3.1", "known_error": "In our only tests with gaps over 1 eV in r²SCAN, on three oxides and TiCoSb, whose gaps reach 2.2 eV, it fell short of all 14 measured coefficients, typically by a third. Our checks add no k-points between the lines that a note describes, so a value can occasionally be off by several times what they show, above all where many bands cross near an edge, as in a supercell."}, "notes": ["Each mass is that of one parabolic band with as many holes and the same conductivity or Seebeck coefficient.", "While one sign of carrier conducts, the coefficient depends on how the relaxation time changes with energy, and not on its length. The second set of values has scattering in proportion to the density of states, which in doped crystals missed measurements by more, nearly always falling short, and sometimes had the wrong sign.", "The highest power factor is sought among the dopings of 10¹⁷ to 10²¹ per cm³ that give the coefficient the carriers' own sign, and leave the Fermi level within 0.5 eV of the gap.", "Doping only moves the Fermi level in the static crystal's bands, which is crude at 10²¹ per cm³. Phonon drag and polarons are left out, and whether the crystal can be so doped or so heated isn't calculated.", "The remaining notes are on the crystal's structure and ground state.", "The gap in r²SCAN+rVV10 is typically 20 to 30% too narrow, by our tests.", "With spin–orbit coupling a gap in r²SCAN+rVV10 is usually too narrow, so it needn't be nearer the real one than the gap without."], "caution": "Some of these results are doubtful; see the notes after them.", "structure": {"cell": {"a": 4.871, "c": 17.063}, "sites": [["Sr", "2a", 0, 0, 0], ["Sr", "2a", 0, 0, 0.3498], ["Sr", "4b", 0, 0.5, 0.1608], ["Sb", "2a", 0, 0, 0.8039], ["As", "2a", 0, 0, 0.5317], ["O", "2a", 0, 0, 0.1465]], "relaxed_in": "r²SCAN+rVV10", "starting_structure": "a calculated one, made by putting other elements into a structure from the Materials Project or the Crystallography Open Database and relaxing it with the learned potential PET-OMat"}, "values": {"net_doping_per_cm3": [1e+18, 1e+19, 1e+20, 1e+21], "seebeck_coefficient_microvolt_per_K": {"300 K": [475, 279, 106, 34], "600 K": [568, 371, 186, 65], "900 K": [631, 434, 244, 98]}, "seebeck_coefficient_with_scattering_by_density_of_states_microvolt_per_K": {"300 K": [427, 234, 63, -2], "600 K": [509, 312, 124, 2], "900 K": [560, 364, 172, 19]}, "seebeck_coefficient_by_axis_microvolt_per_K": {"a": {"300 K": [474, 278, 104, 34], "600 K": [566, 369, 184, 65], "900 K": [629, 432, 242, 98]}, "c": {"300 K": [516, 329, 200, 34], "600 K": [655, 457, 262, 69], "900 K": [690, 493, 294, 99]}}, "conductivity_over_relaxation_time_1e18_per_ohm_m_s": {"300 K": [0.055, 0.54, 4.6, 25], "600 K": [0.043, 0.42, 3.8, 23], "900 K": [0.034, 0.34, 3.1, 21]}, "conductivity_over_relaxation_time_by_axis_1e18_per_ohm_m_s": {"a": {"300 K": [0.082, 0.8, 6.8, 36], "600 K": [0.063, 0.62, 5.6, 33], "900 K": [0.049, 0.49, 4.5, 30]}, "c": {"300 K": [0.002, 0.02, 0.23, 4.1], "600 K": [0.0029, 0.03, 0.33, 3.7], "900 K": [0.0033, 0.033, 0.34, 3.1]}}, "undoped_seebeck_coefficient_microvolt_per_K": {"900 K": -304}, "undoped_seebeck_coefficient_with_scattering_by_density_of_states_microvolt_per_K": {"900 K": -675}, "undoped_seebeck_coefficient_by_axis_microvolt_per_K": {"a": {"900 K": -273}, "c": {"900 K": -655}}, "undoped_conductivity_over_relaxation_time_1e18_per_ohm_m_s": {"900 K": 0.0011}, "undoped_conductivity_over_relaxation_time_by_axis_1e18_per_ohm_m_s": {"a": {"900 K": 0.0015}, "c": {"900 K": 0.00027}}, "undoped_carriers_of_each_sign_per_cm3": {"900 K": 1e+16}, "fermi_level_below_the_valence_band_top_eV": {"300 K": [-0.08, -0.02, 0.07, 0.29], "600 K": [-0.22, -0.1, 0.04, 0.27], "900 K": [-0.39, -0.21, -0.02, 0.24]}, "conductivity_mass_in_electron_masses": {"300 K": [0.51, 0.52, 0.61, 1.1], "600 K": [0.66, 0.66, 0.73, 1.2], "900 K": [0.83, 0.84, 0.9, 1.4]}, "seebeck_mass_in_electron_masses": {"300 K": [0.87, 0.86, 0.83, 1.1], "600 K": [0.89, 0.89, 0.91, 1.1], "900 K": [0.97, 0.98, 1.0, 1.2]}, "highest_power_factor_over_relaxation_time_1e10_W_per_m_K2_s": {"300 K": 5.8, "600 K": 14, "900 K": 23}, "doping_at_that_power_factor_per_cm3": {"300 K": 4e+19, "600 K": 2e+20, "900 K": 4e+20}, "seebeck_coefficient_at_that_power_factor_microvolt_per_K": {"300 K": 160, "600 K": 150, "900 K": 152}, "gap_of_these_bands_eV": 1.37}, "ground_state": {"method": "r²SCAN+rVV10", "program": "dft", "energy_above_hull_meV_per_atom": 0, "magnetic_order": "none"}, "notes_on_the_results": {"notes": ["The bands have a gap of 1.37 eV, against a gap of 1.50 eV without spin–orbit coupling.", "Within 0.3 eV of their top, the valence bands have maxima at Γ (one valley) and at Γ (one valley, 0.11 eV lower).", "The sums count the calculated bands' states within 1.2 eV of the band edges, with BoltzTraP2's limit on the Fermi function's argument (fd._FD_XMAX) set to 60. For the second set, our script finds the mean squared velocity at each energy in bins of 0.005 meV, on up to eight randomly shifted k-meshes.", "BoltzTraP2 interpolated the bands from 172 k-points that symmetry leaves distinct, and misses further points near the edges by about 1 meV. The crystal's lattice planes lie up to 8.5 Å apart, so each k-point near a band edge was put on a line of 12 across the zone, at right angles to those planes. As a check, the sums were repeated with lines of half as many, and with a Fourier series that is smoother from one line to the next, each time with other random shifts. That changes the given tables of Seebeck coefficients and conductivities by 3% or less, with a coefficient's size taken as at least 86 μV/K and at most 500.", "The undoped values hang on the gap, and the coefficient above all on the assumption that electrons and holes have the same relaxation time. At 900 K they hold only for a perfect crystal, since a real one's defects can outnumber so few carriers. At 300 and 600 K so few carriers cross the gap that they aren't given.", "The values without an axis are for grains of all orientations side by side. It can conduct under 5% as well along c as it does at best, so the coefficient there is of little use, and a few carriers of the other sign can set it."]}, "run_times": {"this_property": ["r²SCAN single point, 2 runs (7 atoms): 9 s (75 k-points) and 14 s (243 k-points) on 4 vCPUs (AMD EPYC).", "r²SCAN single point with band energies, 6 runs (7 atoms, 75 k-points): from 7 s (bands at 6 k-points) to 19 s (bands at 50 k-points) on 4 vCPUs (AMD EPYC), summing to 62 s.", "r²SCAN+SOC single point with band energies, 3 runs (7 atoms, 75 k-points): from 14 s (bands at 30 k-points) to 17 s (bands at 39 k-points) on 16 vCPUs (AMD EPYC), summing to 45 s.", "r²SCAN+SOC single point with band energies (7 atoms, 75 k-points, bands at 94 k-points): 3.2 min on 4 vCPUs (Intel Xeon).", "BoltzTraP2, band interpolation and Boltzmann transport, 3 runs (7 atoms, 20 bands): from 23 s to 27 s (both of those: 172 irreducible k-points) on 4 vCPUs (AMD EPYC), summing to 73 s.", "BoltzTraP2, band interpolation and search for valleys (7 atoms, 20 bands, 84 irreducible k-points): 2 s on 4 vCPUs (AMD EPYC).", "Together these used 35 vCPU-minutes."]}}